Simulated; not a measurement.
{"formula": "Ga2Te5", "space_group": "Cc", "property": "large polarons", "method": {"name": "r²SCAN+rVV10, by Fröhlich's model and Feynman's solution of it, from the band masses, the Born charges and the vibrations at Γ, with the response to a field in r²SCAN", "program": "dft", "known_error": "In our tests on six simple semiconductors and halides, the electrons' coupling lay within 20% of the value that follows from measurements in five (listed by Devreese, arXiv:cond-mat/0004497) and was half of it in CuCl (whose measured phonon we took from memory), and holes, edges of d or f bands and compounds of Pb, Bi or Po weren't tested."}, "notes": ["Spin–orbit coupling is left out. Where an edge is made of the levels of Te, other than s levels, it can change that carrier's mass severalfold, and the other values change with the mass.", "Masses are in electron masses, at the polar phonons' energy from each band edge, and α is the Fröhlich coupling. The model leaves out short-range forces, which can trap a carrier whatever its α.", "Here k is in the reciprocal vectors of the cell that is given.", "The remaining notes are on the crystal's structure and ground state.", "Without spin–orbit coupling, a narrow gap in r²SCAN+rVV10 of a compound of Sb, Te, Hg or Tl can be too wide as well as too narrow."], "caution": "Some of these results are doubtful; see the notes after them.", "values": {"electron_frohlich_coupling": 0.782, "electron_polaron_binding_meV": 10, "electron_polaron_mass_m_e": 0.38, "hole_frohlich_coupling": 1.04, "hole_polaron_binding_meV": 14, "hole_polaron_mass_m_e": 0.51, "mean_longitudinal_polar_phonon_meV": 13}, "structure": {"cell": {"a": 4.163, "b": 16.073, "c": 13.542, "beta": 90.15}, "sites": [["Ga", "4a", 0, 0.0042, 0], ["Ga", "4a", 0.0011, 0.3869, 0.6572], ["Te", "4a", 0.0011, 0.3083, 0.0809], ["Te", "4a", 0.001, 0.2391, 0.731], ["Te", "4a", 0.0014, 0.0139, 0.1981], ["Te", "4a", 0.4987, 0.3558, 0.9294], ["Te", "4a", 0.4996, 0.1031, 0.9584]], "relaxed_in": "r²SCAN+rVV10", "starting_structure": "a calculated one from the Open Quantum Materials Database"}, "ground_state": {"method": "r²SCAN+rVV10", "program": "dft", "energy_above_hull_meV_per_atom": 8, "magnetic_order": "none"}, "notes_on_the_results": {"notes": ["ε∞ is 13.03 and ε₀ is 37.8, and 1/ε∞ − 1/ε₀, as a mean over directions, is 0.0409. The longitudinal polar modes that screen most lie between 8 and 22 meV.", "Electrons, at the zone-boundary point k = (0, 1, 0): the conductivity mass is 0.31, and α uses ⟨√m⟩² = 0.40, over 2 bands. Summed over the polar modes, α is 0.78, and with a mean phonon of 13 meV the length √(ħ/2mω) is 26.7 Å. The polaron is bound by 10.5 meV, and its mass is 0.38. With the band's anisotropy, the coupling is taken to add to the polaron's mass as α = 1.14 would in a round band. By direction and band, the masses run from about 0.15 to 1.6 or more, so one mass stands for them only roughly. Another valley at a point near k = (0, 0.18, 0.32), 0.06 eV further from the gap, is left out.", "Holes, at a point near k = (0.17, 0, 0.29): the conductivity mass is 0.36, and α uses ⟨√m⟩² = 0.63. Summed over the polar modes, α is 1.04, and with a mean phonon of 13 meV the length √(ħ/2mω) is 21.3 Å. The polaron is bound by 14.1 meV, and its mass is 0.51. With the band's anisotropy, the coupling is taken to add to the polaron's mass as α = 1.77 would in a round band. By direction and band, the masses run from about 0.13 to 3.7 or more, so one mass stands for them only roughly. At 0.28 Å⁻¹ from this edge the band is still within 0.02 eV of it, where even the heaviest fitted mass would put it 0.08 eV away. So the band is flatter along that way than the model takes it to be, or has another valley there, and these carriers' values are rough. Another valley at a point near k = (0.05, 1, −0.02), 0.05 eV further from the gap, is left out.", "The lowest vibration at Γ, at 17 cm⁻¹, is too near zero to tell whether the crystal would distort.", "With so narrow a calculated gap, ε∞ and a light band's mass can be far off, and the polarons' values with them.", "The remaining notes are on the crystal's structure and ground state.", "The crystal's structure is within 0.1 Å of space group Cmc2_1.", "The crystal lies 8 meV per atom above another structure of this formula, one from the Materials Project in space group I4/m."]}, "run_times": {"this_property": ["r²SCAN+rVV10 finite-difference Γ-point phonons with their ground state (14 atoms, 81 k-points): 11 min on 16 vCPUs (Intel Xeon).", "r²SCAN DFPT permittivity and Born charges with their ground state (14 atoms, 81 k-points, 144-point k-mesh for the density and further k-points of its own for the field's response): 4.2 min on 16 vCPUs (AMD EPYC).", "r²SCAN+rVV10 single point with band energies, 6 runs (14 atoms, 24 k-points): from 10 s (bands at 17 k-points) to 85 s (bands at 197 k-points) on 16 vCPUs (Intel Xeon), summing to 3.0 min.", "r²SCAN+rVV10 single point with band energies, 3 runs (14 atoms, 24 k-points): from 19 s (bands at 1 k-point) to 28 s (bands at 10 k-points) on 4 vCPUs (Intel Xeon), summing to 67 s.", "Together these used 5.0 vCPU-hours."]}}